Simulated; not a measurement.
{"formula": "Sc4AuGaC2", "space_group": "P-6m2", "property": "optical response and colour of a metal", "method": {"name": "r²SCAN", "program": "dft", "known_error": "In our tests on 21 metals, its reflectance near 633 nm missed the measured one by 4 percentage points in the median, but by 19 to 28 in copper, TiN and AuAl₂, and in an earlier test by 38 in VN."}, "notes": ["The spectrum is that of independent particles, without local fields or spin–orbit coupling. The free electrons' damping isn't calculated, but taken as 0.1 eV. The transitions between bands are smeared by 0.1 eV, and their lifetimes, which would smooth peaks and dips, are left out.", "A reflectance is a flat surface's at normal incidence, and the colour is that of its mirror reflection in daylight. They and ε are means over polarisations. The film is free-standing and has that mean ε, and the sunlight is AM1.5G. The sphere is far smaller than the wavelength, and a value for a range is a mean over photon energy.", "These are the figures of the magnetic order that is given, and can change much with that order. The plasma energy and colour can be far off if the moments are false.", "The lowest plasmon is taken as the first energy at which ε₁ rises through zero with an ε₂ under 2, or under 5 if that zero is sharp. The strongest peak of energy loss can lie far higher. Over 8 eV ε₁ often grazes zero, so the plasmon can be many eV wide, and another zero could have counted. Its energy hasn't been tested against measurement."], "caution": "The crystal's structure or ground state is in some doubt; see the notes after the results.", "values": {"unscreened_plasma_energy_of_free_electrons_eV": 3.07, "least_unscreened_plasma_energy_over_polarisations_eV": 0.98, "polarisation_of_plasmon_and_onset": "across c", "lowest_plasmon_eV": 12.57, "interband_onset_eV": null, "reflectance_percent": {"450 nm": 52, "550 nm": 54, "633 nm": 49, "650 nm": 47}, "permittivity_at_633_nm": {"ε1": 9.2, "ε2": 20}, "interband_ε2": {"0.5 eV": 42, "0.75 eV": 32, "1 eV": 19, "1.25 eV": 17, "1.5 eV": 12, "2 eV": 21, "3 eV": 7.7, "5 eV": 6.2}, "colour_CIELAB": {"L*": 78, "a*": -3, "b*": 1, "C*": 3}, "sunlight_absorbed_by_an_opaque_piece_percent": 49, "daylight_through_a_10_nm_film_percent": 24, "width_of_hyperbolic_range_eV": 0.0, "absorption_of_a_small_sphere_in_water_um2_per_um3": {"400 to 700 nm": 18, "700 to 1350 nm": 7.3}, "mean_interband_ε2_from_800_to_2500_nm": 23}, "structure": {"cell": {"a": 3.364, "c": 13.802}, "sites": [["Sc", "2g", 0, 0, 0.3348], ["Sc", "2h", "1/3", "2/3", 0.158], ["Au", "1a", 0, 0, 0], ["Ga", "1d", "1/3", "2/3", 0.5], ["C", "2i", "2/3", "1/3", 0.241]], "relaxed_in": "r²SCAN", "starting_structure": "a calculated one from the Open Quantum Materials Database"}, "ground_state": {"method": "r²SCAN", "program": "dft", "energy_above_hull_meV_per_atom": 72, "magnetic_order": "ferromagnetic", "kind_of_order_is_decided_in_this_method": false}, "notes_on_the_results": {"notes": ["The free electrons' plasma energy is 3.07 eV (3.7 across c and 1.0 along c). The plasmon is given for light polarised across c, where the crystal conducts best. That polarisation's ε₁ first rises through zero at 1.36 eV, but with an ε₂ of 12 that is too damped to count as a plasmon. The lowest zero that is sharp, or has little loss, is the plasmon at 12.57 eV.", "Up to 8 eV, the mean ε₂ of the transitions between bands has local peaks of 22 at 2.1 eV and 9.6 at 5.5 eV. For light polarised across c, the ε₂ of the transitions between bands is already over 1 at 0.3 eV, the lowest energy that is looked at, so no onset is given. A clear window, in which it stays under 1 just above the plasmon, is looked for only where the plasmon lies under 5 eV.", "At 633 nm, depending on the polarisation, it reflects 52% across c and 44% along c, a contrast of 8 points.", "Between 0.5 and 5 eV, a small sphere of it in water absorbs with its most prominent peak at 4.88 eV, where its cross-section for each volume is 62 μm² per μm³ and ε is −0.80 + 5.6i for the polarisation that absorbs most. The sphere's plasmon needs ε₁ near −3.5 and a small ε₂.", "From 0.3 eV, the lowest energy that is looked at, to 1.35 eV, ε₁ is negative for one polarisation and positive for another, and that is the widest of several such stretches. But to count as hyperbolic it has to be larger in size than ε₂ in both, and no such range is 0.05 eV wide. Within that stretch it comes nearest at 0.37 eV, where ε is −55 + 59i across c and 24 + 33i along c.", "The remaining notes are on the crystal's structure and ground state.", "The magnetic order is undecided, since no order with opposed spins was tried. DFT often gives a metal weak moments that the real one lacks, so this one's may not be real."]}, "run_times": {"this_property": ["r²SCAN single point with independent-particle optics (8 atoms, 900 k-points, 105 bands, k·p interpolation between the k-points, spin-polarised): 2.5 min on 4 vCPUs (AMD EPYC)."]}}